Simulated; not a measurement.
{"material": "amorphous Hf₀.₉In₀.₁O₁.₉₅ on GaN", "family": "amorphous insulators on GaN and silicon carbide", "design": {"channel": "GaN", "host": "Hf", "guest": "In", "share": 0.1, "nitrogen": 0}, "what": "one periodic stack of amorphous Hf₀.₉In₀.₁O₁.₉₅ and GaN(0001), with two interfaces", "formula": "Ga120Hf32In4H18N120O79", "method": "Quenched from the melt with the learned potential PET-MAD, and partly relaxed in r²SCAN with the channel's inner planes held. The barriers use this stack's line-up, HSE06 edges for the channel, and dielectric-dependent PBE0 edges for the vibrating glass. The channel is two mirrored halves, whose backs are capped with hydrogen and face each other across a gap.", "check_against_measurements": {"summary": "Barriers for holes were compared with 18 photoemission values from three groups, mostly of simple oxides on GaN. A change of insulator within one group's values was 0.63 eV off, against 1.03 eV for predicting no change, but among the metal oxides alone it was hardly better than predicting no change. Barriers for electrons failed the same check (1.6 eV off, no better than no change), and oxynitrides, the interface's own dipole and the other properties are unchecked.", "properties": {"barrier for holes": {"bar": "missed, with an error in a change of 0.63 eV, where 0.5 was allowed and predicting no change gives 1.03", "least_change_taken_as_resolved": "0.65 eV"}}, "failed": {"barrier for electrons": "an error in a change of 1.63 eV, against a bar of 0.50 and 1.60 for predicting no change"}}, "known_limit": "Against 12 measured cases on GaN and SiC, ten of this method's conduction edges were within about 0.8 eV, as often high as low. MgO's was about 3 eV too low, and that of an oxide of Al and Ti 1.5 eV too high. So a change in the barrier for electrons between insulators was no better than predicting none.", "caveats": ["By our own rule, a cell is partly crystallised if its cations' strongest Bragg peak is over half a perfect crystal's. Glassy ones have 0.15 to 0.4 of it, and some lie between.", "The hybrid's gaps of these glasses can miss those of real films by about 2 eV either way. Silica's is 9.9 eV against a measured 8.9 (Afanas'ev and Stesmans, 2000), and MgO's barriers on GaN are 2.3 eV for holes and 0.1 for electrons, against a measured 1.2 and 2.8 (Supardan and colleagues, 2019)."], "against_photoemission": "This very pair wasn't compared. In the check's HfO₂ on GaN, the barrier for holes is 0.31 eV above the median of 2 series of measurements (whose values span 1.3 eV). This design may miss by another amount.", "quench_ps": 13.8, "partly_crystallised": false, "strongest_bragg_peak_of_the_cations": 0.317, "barriers_ev": {"electrons": 1.335, "holes": 1.211}, "r2scan_gap_at_one_k_point_ev": 2.393, "largest_force_left_ev_angstrom": 0.031, "structure_from_learned_potential": {"lattice_angstrom": [[9.567, 5.524, 0.0], [-9.567, 5.524, 0.0], [0.0, 0.0, 44.854]], "sites_fractional": [["Ga", 0.9979, 0.5037, 0.6248], ["Ga", 0.1673, 0.8333, 0.6263], ["Ga", 0.0015, 0.0004, 0.6245], ["Ga", 0.1664, 0.3329, 0.6219], ["Ga", 0.3316, 0.6636, 0.624], ["Ga", 0.3338, 0.1667, 0.6262], ["Ga", 0.5046, 0.4957, 0.6264], ["Ga", 0.6645, 0.8325, 0.6257], ["Ga", 0.5002, 0.9977, 0.6239], ["Ga", 0.6671, 0.3293, 0.6276], ["Ga", 0.8344, 0.6701, 0.6245], ["Ga", 0.8287, 0.1588, 0.6255], ["N", 0.1647, 0.667, 0.6105], ["N", 0.332, 0.0001, 0.6117], ["N", 0.1684, 0.1668, 0.6103], ["N", 0.3383, 0.4986, 0.6113], ["N", 0.4979, 0.8301, 0.6104], ["N", 0.5023, 0.3292, 0.6118], ["N", 0.6659, 0.6645, 0.6108], ["N", 0.8338, 0.9954, 0.6106], ["N", 0.666, 0.167, 0.6108], ["N", 0.8289, 0.4984, 0.6123], ["N", 0.0024, 0.8336, 0.6108], ["N", 0.9955, 0.3326, 0.6118], ["Ga", 0.1663, 0.6673, 0.5674], ["Ga", 0.3328, 0.0001, 0.568], ["Ga", 0.1672, 0.166, 0.5671], ["Ga", 0.3353, 0.5005, 0.5675], ["Ga", 0.5002, 0.833, 0.5673], ["Ga", 0.5007, 0.3327, 0.5682], ["Ga", 0.6663, 0.6663, 0.5678], ["Ga", 0.8332, 0.999, 0.5675], ["Ga", 0.6666, 0.1674, 0.5676], ["Ga", 0.8319, 0.4993, 0.568], ["Ga", 0.0006, 0.8333, 0.5675], ["Ga", 0.9984, 0.333, 0.5677], ["N", 0.0, 0.5, 0.5534], ["N", 0.1667, 0.8333, 0.5534], ["N", 0.0, 0.0, 0.5534], ["N", 0.1667, 0.3333, 0.5534], ["N", 0.3333, 0.6667, 0.5534], ["N", 0.3333, 0.1667, 0.5534], ["N", 0.5, 0.5, 0.5534], ["N", 0.6667, 0.8333, 0.5534], ["N", 0.5, 0.0, 0.5534], ["N", 0.6667, 0.3333, 0.5534], ["N", 0.8333, 0.6667, 0.5534], ["N", 0.8333, 0.1667, 0.5534], ["Ga", 0.0, 0.5, 0.5097], ["Ga", 0.1667, 0.8333, 0.5097], ["Ga", 0.0, 0.0, 0.5097], ["Ga", 0.1667, 0.3333, 0.5097], ["Ga", 0.3333, 0.6667, 0.5097], ["Ga", 0.3333, 0.1667, 0.5097], ["Ga", 0.5, 0.5, 0.5097], ["Ga", 0.6667, 0.8333, 0.5097], ["Ga", 0.5, 0.0, 0.5097], ["Ga", 0.6667, 0.3333, 0.5097], ["Ga", 0.8333, 0.6667, 0.5097], ["Ga", 0.8333, 0.1667, 0.5097], ["N", 0.1667, 0.6667, 0.4955], ["N", 0.3333, 1.0, 0.4955], ["N", 0.1667, 0.1667, 0.4955], ["N", 0.3333, 0.5, 0.4955], ["N", 0.5, 0.8333, 0.4955], ["N", 0.5, 0.3333, 0.4955], ["N", 0.6667, 0.6667, 0.4955], ["N", 0.8333, 1.0, 0.4955], ["N", 0.6667, 0.1667, 0.4955], ["N", 0.8333, 0.5, 0.4955], ["N", 0.0, 0.8333, 0.4955], ["N", 1.0, 0.3333, 0.4955], ["Ga", 0.1667, 0.6667, 0.4518], ["Ga", 0.3333, 1.0, 0.4518], ["Ga", 0.1667, 0.1667, 0.4518], ["Ga", 0.3333, 0.5, 0.4518], ["Ga", 0.5, 0.8333, 0.4518], ["Ga", 0.5, 0.3333, 0.4518], ["Ga", 0.6667, 0.6667, 0.4518], ["Ga", 0.8333, 1.0, 0.4518], ["Ga", 0.6667, 0.1667, 0.4518], ["Ga", 0.8333, 0.5, 0.4518], ["Ga", 0.0, 0.8333, 0.4518], ["Ga", 1.0, 0.3333, 0.4518], ["N", 0.0, 0.5, 0.4376], ["N", 0.1667, 0.8333, 0.4376], ["N", 0.0, 0.0, 0.4376], ["N", 0.1667, 0.3333, 0.4376], ["N", 0.3333, 0.6667, 0.4376], ["N", 0.3333, 0.1667, 0.4376], ["N", 0.5, 0.5, 0.4376], ["N", 0.6667, 0.8333, 0.4376], ["N", 0.5, 0.0, 0.4376], ["N", 0.6667, 0.3333, 0.4376], ["N", 0.8333, 0.6667, 0.4376], ["N", 0.8333, 0.1667, 0.4376], ["Ga", 0.0, 0.5, 0.3939], ["Ga", 0.1667, 0.8333, 0.3939], ["Ga", 0.0, 0.0, 0.3939], ["Ga", 0.1667, 0.3333, 0.3939], ["Ga", 0.3333, 0.6667, 0.3939], ["Ga", 0.3333, 0.1667, 0.3939], ["Ga", 0.5, 0.5, 0.3939], ["Ga", 0.6667, 0.8333, 0.3939], ["Ga", 0.5, 0.0, 0.3939], ["Ga", 0.6667, 0.3333, 0.3939], ["Ga", 0.8333, 0.6667, 0.3939], ["Ga", 0.8333, 0.1667, 0.3939], ["N", 0.1667, 0.6667, 0.3796], ["N", 0.3333, 1.0, 0.3796], ["N", 0.1667, 0.1667, 0.3796], ["N", 0.3333, 0.5, 0.3796], ["N", 0.5, 0.8333, 0.3796], ["N", 0.5, 0.3333, 0.3796], ["N", 0.6667, 0.6667, 0.3796], ["N", 0.8333, 1.0, 0.3796], ["N", 0.6667, 0.1667, 0.3796], ["N", 0.8333, 0.5, 0.3796], ["N", 0.0, 0.8333, 0.3796], ["N", 1.0, 0.3333, 0.3796], ["H", 0.3333, 1.0, 0.3569], ["H", 0.1667, 0.1667, 0.3569], ["H", 0.3333, 0.5, 0.3569], ["H", 0.5, 0.8333, 0.3569], ["H", 0.6667, 0.6667, 0.3569], ["H", 0.6667, 0.1667, 0.3569], ["H", 0.8333, 0.5, 0.3569], ["H", 0.0, 0.8333, 0.3569], ["H", 1.0, 0.3333, 0.3569], ["Ga", 0.9981, 0.4985, 0.0005], ["Ga", 0.1672, 0.8287, 0.9991], ["Ga", 0.0029, 0.9976, 1.0], ["Ga", 0.1588, 0.3244, 0.9973], ["Ga", 0.3319, 0.663, 0.0007], ["Ga", 0.3299, 0.1615, 0.9986], ["Ga", 0.4974, 0.497, 0.0072], ["Ga", 0.6652, 0.8315, 0.0006], ["Ga", 0.4972, 0.9938, 0.9991], ["Ga", 0.6634, 0.3312, 0.9997], ["Ga", 0.8333, 0.662, 0.0008], ["Ga", 0.8318, 0.1661, 0.0004], ["N", 0.1645, 0.663, 0.0146], ["N", 0.3335, 0.9969, 0.0139], ["N", 0.166, 0.1649, 0.0141], ["N", 0.3269, 0.4916, 0.0135], ["N", 0.4996, 0.8295, 0.015], ["N", 0.4961, 0.3289, 0.0141], ["N", 0.6645, 0.6646, 0.015], ["N", 0.8351, 0.9998, 0.0137], ["N", 0.6625, 0.1625, 0.0139], ["N", 0.8298, 0.4959, 0.0151], ["N", 0.0013, 0.8301, 0.0144], ["N", 0.9985, 0.331, 0.0142], ["Ga", 0.166, 0.6667, 0.0578], ["Ga", 0.3334, 0.9993, 0.0573], ["Ga", 0.1667, 0.1667, 0.0573], ["Ga", 0.3303, 0.4986, 0.0581], ["Ga", 0.5001, 0.8334, 0.0579], ["Ga", 0.4995, 0.3307, 0.0584], ["Ga", 0.668, 0.6681, 0.0588], ["Ga", 0.8344, 0.0007, 0.0576], ["Ga", 0.666, 0.1657, 0.0575], ["Ga", 0.8331, 0.4994, 0.058], ["Ga", 0.0011, 0.8335, 0.0577], ["Ga", 0.0, 0.333, 0.0576], ["N", 0.0, 0.5, 0.0722], ["N", 0.1667, 0.8333, 0.0722], ["N", 0.0, 0.0, 0.0722], ["N", 0.1667, 0.3333, 0.0722], ["N", 0.3333, 0.6667, 0.0722], ["N", 0.3333, 0.1667, 0.0722], ["N", 0.5, 0.5, 0.0722], ["N", 0.6667, 0.8333, 0.0722], ["N", 0.5, 0.0, 0.0722], ["N", 0.6667, 0.3333, 0.0722], ["N", 0.8333, 0.6667, 0.0722], ["N", 0.8333, 0.1667, 0.0722], ["Ga", 0.0, 0.5, 0.1158], ["Ga", 0.1667, 0.8333, 0.1158], ["Ga", 0.0, 0.0, 0.1158], ["Ga", 0.1667, 0.3333, 0.1158], ["Ga", 0.3333, 0.6667, 0.1158], ["Ga", 0.3333, 0.1667, 0.1158], ["Ga", 0.5, 0.5, 0.1158], ["Ga", 0.6667, 0.8333, 0.1158], ["Ga", 0.5, 0.0, 0.1158], ["Ga", 0.6667, 0.3333, 0.1158], ["Ga", 0.8333, 0.6667, 0.1158], ["Ga", 0.8333, 0.1667, 0.1158], ["N", 0.1667, 0.6667, 0.1301], ["N", 0.3333, 1.0, 0.1301], ["N", 0.1667, 0.1667, 0.1301], ["N", 0.3333, 0.5, 0.1301], ["N", 0.5, 0.8333, 0.1301], ["N", 0.5, 0.3333, 0.1301], ["N", 0.6667, 0.6667, 0.1301], ["N", 0.8333, 1.0, 0.1301], ["N", 0.6667, 0.1667, 0.1301], ["N", 0.8333, 0.5, 0.1301], ["N", 0.0, 0.8333, 0.1301], ["N", 1.0, 0.3333, 0.1301], ["Ga", 0.1667, 0.6667, 0.1737], ["Ga", 0.3333, 1.0, 0.1737], ["Ga", 0.1667, 0.1667, 0.1737], ["Ga", 0.3333, 0.5, 0.1737], ["Ga", 0.5, 0.8333, 0.1737], ["Ga", 0.5, 0.3333, 0.1737], ["Ga", 0.6667, 0.6667, 0.1737], ["Ga", 0.8333, 1.0, 0.1737], ["Ga", 0.6667, 0.1667, 0.1737], ["Ga", 0.8333, 0.5, 0.1737], ["Ga", 0.0, 0.8333, 0.1737], ["Ga", 1.0, 0.3333, 0.1737], ["N", 0.0, 0.5, 0.188], ["N", 0.1667, 0.8333, 0.188], ["N", 0.0, 0.0, 0.188], ["N", 0.1667, 0.3333, 0.188], ["N", 0.3333, 0.6667, 0.188], ["N", 0.3333, 0.1667, 0.188], ["N", 0.5, 0.5, 0.188], ["N", 0.6667, 0.8333, 0.188], ["N", 0.5, 0.0, 0.188], ["N", 0.6667, 0.3333, 0.188], ["N", 0.8333, 0.6667, 0.188], ["N", 0.8333, 0.1667, 0.188], ["Ga", 0.0, 0.5, 0.2316], ["Ga", 0.1667, 0.8333, 0.2316], ["Ga", 0.0, 0.0, 0.2316], ["Ga", 0.1667, 0.3333, 0.2316], ["Ga", 0.3333, 0.6667, 0.2316], ["Ga", 0.3333, 0.1667, 0.2316], ["Ga", 0.5, 0.5, 0.2316], ["Ga", 0.6667, 0.8333, 0.2316], ["Ga", 0.5, 0.0, 0.2316], ["Ga", 0.6667, 0.3333, 0.2316], ["Ga", 0.8333, 0.6667, 0.2316], ["Ga", 0.8333, 0.1667, 0.2316], ["N", 0.1667, 0.6667, 0.2459], ["N", 0.3333, 1.0, 0.2459], ["N", 0.1667, 0.1667, 0.2459], ["N", 0.3333, 0.5, 0.2459], ["N", 0.5, 0.8333, 0.2459], ["N", 0.5, 0.3333, 0.2459], ["N", 0.6667, 0.6667, 0.2459], ["N", 0.8333, 1.0, 0.2459], ["N", 0.6667, 0.1667, 0.2459], ["N", 0.8333, 0.5, 0.2459], ["N", 0.0, 0.8333, 0.2459], ["N", 1.0, 0.3333, 0.2459], ["H", 0.3333, 1.0, 0.2686], ["H", 0.1667, 0.1667, 0.2686], ["H", 0.3333, 0.5, 0.2686], ["H", 0.5, 0.8333, 0.2686], ["H", 0.6667, 0.6667, 0.2686], ["H", 0.6667, 0.1667, 0.2686], ["H", 0.8333, 0.5, 0.2686], ["H", 0.0, 0.8333, 0.2686], ["H", 1.0, 0.3333, 0.2686], ["In", 0.6447, 0.8518, 0.7413], ["In", 0.7754, 0.2286, 0.8663], ["O", 0.4885, 0.2601, 0.7525], ["O", 0.9144, 0.309, 0.6967], ["Hf", 0.0311, 0.2053, 0.9206], ["O", 0.2499, 0.841, 0.7299], ["O", 0.921, 0.3691, 0.8355], ["O", 0.8516, 0.9707, 0.796], ["Hf", 0.6629, 0.9878, 0.9326], ["Hf", 0.1257, 0.4683, 0.6879], ["Hf", 0.4616, 0.1062, 0.8808], ["O", 0.3208, 0.3492, 0.8301], ["O", 0.2539, 0.0544, 0.7697], ["Hf", 0.6839, 0.7819, 0.8101], ["Hf", 0.3457, 0.237, 0.793], ["O", 0.3115, 0.8623, 0.7875], ["O", 0.7084, 0.721, 0.7689], ["O", 0.6411, 0.12, 0.903], ["In", 0.3439, 0.8196, 0.6898], ["O", 0.9814, 0.5907, 0.8691], ["O", 0.8212, 0.0568, 0.7334], ["O", 0.4793, 0.5258, 0.8739], ["O", 0.9969, 0.839, 0.7706], ["O", 0.3528, 0.4068, 0.7761], ["Hf", 0.8556, 0.4615, 0.7025], ["O", 0.1588, 0.3431, 0.8878], ["O", 0.9961, 0.8314, 0.9077], ["O", 0.6322, 0.2991, 0.868], ["O", 0.8489, 0.7006, 0.666], ["O", 0.5186, 0.8236, 0.9075], ["O", 0.9723, 0.4808, 0.9601], ["O", 0.3233, 0.9658, 0.9091], ["Hf", 0.9316, 0.2693, 0.7422], ["O", 0.1683, 0.8391, 0.6683], ["O", 0.2219, 0.6458, 0.902], ["O", 0.8256, 0.8032, 0.7181], ["O", 0.4642, 0.1163, 0.7073], ["O", 0.1186, 0.2897, 0.9576], ["O", 0.7632, 0.808, 0.8523], ["Hf", 0.1775, 0.6676, 0.7566], ["O", 0.289, 0.6379, 0.6639], ["In", 0.9737, 0.0097, 0.756], ["Hf", 0.834, 0.6622, 0.7528], ["Hf", 0.8862, 0.7262, 0.8719], ["O", 0.8459, 0.0154, 0.9146], ["O", 0.5573, 0.5722, 0.8168], ["O", 0.31, 0.1409, 0.9588], ["Hf", 0.5021, 0.9387, 0.8135], ["O", 0.8189, 0.6678, 0.9611], ["O", 0.4946, 0.9839, 0.6644], ["O", 0.3384, 0.2008, 0.6675], ["Hf", 0.146, 0.8911, 0.8024], ["O", 0.007, 0.4873, 0.7376], ["O", 0.553, 0.0833, 0.7794], ["Hf", 0.3397, 0.4921, 0.7382], ["O", 0.2928, 0.5928, 0.7747], ["O", 0.3309, 0.6601, 0.9609], ["O", 0.7017, 0.0747, 0.831], ["O", 0.772, 0.0957, 0.6628], ["Hf", 0.9004, 0.1633, 0.8105], ["O", 0.2606, 0.6106, 0.7187], ["Hf", 0.8181, 0.342, 0.9391], ["Hf", 0.839, 0.8187, 0.9365], ["O", 0.9266, 0.3238, 0.9016], ["O", 0.0006, 0.1617, 0.8457], ["O", 0.6917, 0.8493, 0.9597], ["O", 0.8354, 0.2698, 0.7811], ["O", 0.036, 0.0156, 0.6652], ["O", 0.6333, 0.7881, 0.6651], ["O", 0.4117, 0.9899, 0.8454], ["Hf", 0.58, 0.7244, 0.878], ["O", 0.3819, 0.2287, 0.8723], ["O", 0.6945, 0.5005, 0.7176], ["O", 0.5656, 0.838, 0.7841], ["O", 0.5248, 0.6433, 0.7224], ["O", 0.5322, 0.2961, 0.8104], ["O", 0.7897, 0.5062, 0.7834], ["Hf", 0.1803, 0.9922, 0.9331], ["O", 0.1873, 0.8312, 0.9576], ["O", 0.6771, 0.3136, 0.6717], ["O", 0.1357, 0.3343, 0.721], ["O", 0.8124, 0.1737, 0.9577], ["Hf", 0.1045, 0.4952, 0.8763], ["O", 0.533, 0.9359, 0.7205], ["Hf", 0.9204, 0.5496, 0.8251], ["O", 0.9664, 0.6718, 0.7182], ["Hf", 0.6646, 0.6637, 0.6891], ["O", 0.1334, 0.1097, 0.903], ["O", 0.0637, 0.6564, 0.7928], ["O", 0.9952, 0.5254, 0.6669], ["Hf", 0.6655, 0.298, 0.7747], ["O", 0.1579, 0.3333, 0.6634], ["Hf", 0.5426, 0.4126, 0.8494], ["Hf", 0.0146, 0.8475, 0.6923], ["O", 0.1012, 0.0297, 0.7191], ["O", 0.0013, 0.785, 0.834], ["Hf", 0.3237, 0.7867, 0.9327], ["O", 0.7287, 0.2778, 0.7303], ["O", 0.6575, 0.3277, 0.959], ["O", 0.7227, 0.6968, 0.9021], ["O", 0.2133, 0.5384, 0.8391], ["Hf", 0.1862, 0.2027, 0.8613], ["Hf", 0.1793, 0.1951, 0.6907], ["Hf", 0.4006, 0.0267, 0.7481], ["O", 0.0109, 0.9787, 0.9587], ["Hf", 0.6587, 0.1125, 0.6931], ["O", 0.5036, 0.7625, 0.8364], ["Hf", 0.3596, 0.5422, 0.8141], ["Hf", 0.5135, 0.3137, 0.7007], ["O", 0.1998, 0.079, 0.8231], ["O", 0.5459, 0.4813, 0.6669], ["O", 0.3586, 0.3438, 0.7139], ["O", 0.4999, 0.9611, 0.9584], ["O", 0.7541, 0.5507, 0.8453], ["O", 0.0365, 0.213, 0.774]]}, "structure_after_r2scan": {"lattice_angstrom": [[9.567, 5.524, 0.0], [-9.567, 5.524, 0.0], [0.0, 0.0, 44.854]], "sites_fractional": [["Ga", 0.9993, 0.5071, 0.6246], ["Ga", 0.1693, 0.8362, 0.6266], ["Ga", 0.0036, 0.0039, 0.6245], ["Ga", 0.1677, 0.3363, 0.6219], ["Ga", 0.3333, 0.6667, 0.6239], ["Ga", 0.3355, 0.1701, 0.6266], ["Ga", 0.5065, 0.4991, 0.6266], ["Ga", 0.6659, 0.8357, 0.6257], ["Ga", 0.503, 0.0016, 0.6246], ["Ga", 0.6691, 0.3327, 0.6278], ["Ga", 0.8363, 0.6736, 0.6251], ["Ga", 0.8304, 0.1617, 0.6254], ["N", 0.1663, 0.67, 0.6104], ["N", 0.3343, 0.0033, 0.612], ["N", 0.1705, 0.1704, 0.6104], ["N", 0.34, 0.5016, 0.6113], ["N", 0.4995, 0.8336, 0.6105], ["N", 0.5041, 0.3325, 0.612], ["N", 0.6679, 0.6678, 0.6111], ["N", 0.8353, 0.9983, 0.6106], ["N", 0.6678, 0.1702, 0.6109], ["N", 0.8305, 0.502, 0.6123], ["N", 0.0043, 0.8366, 0.6111], ["N", 0.997, 0.3359, 0.6117], ["Ga", 0.1666, 0.6677, 0.5674], ["Ga", 0.3332, 0.0005, 0.5682], ["Ga", 0.1675, 0.1665, 0.5672], ["Ga", 0.3356, 0.5009, 0.5676], ["Ga", 0.5004, 0.8336, 0.5674], ["Ga", 0.5009, 0.3331, 0.5683], ["Ga", 0.6667, 0.6668, 0.5679], ["Ga", 0.8334, 0.9993, 0.5676], ["Ga", 0.6666, 0.1677, 0.5678], ["Ga", 0.8319, 0.4998, 0.5681], ["Ga", 0.0008, 0.8337, 0.5677], ["Ga", 0.9985, 0.3334, 0.5677], ["N", 0.0, 0.5, 0.5534], ["N", 0.1667, 0.8333, 0.5534], ["N", 0.0, 0.0, 0.5534], ["N", 0.1667, 0.3333, 0.5534], ["N", 0.3333, 0.6667, 0.5534], ["N", 0.3333, 0.1667, 0.5534], ["N", 0.5, 0.5, 0.5534], ["N", 0.6667, 0.8333, 0.5534], ["N", 0.5, 0.0, 0.5534], ["N", 0.6667, 0.3333, 0.5534], ["N", 0.8333, 0.6667, 0.5534], ["N", 0.8333, 0.1667, 0.5534], ["Ga", 0.0, 0.5, 0.5097], ["Ga", 0.1667, 0.8333, 0.5097], ["Ga", 0.0, 0.0, 0.5097], ["Ga", 0.1667, 0.3333, 0.5097], ["Ga", 0.3333, 0.6667, 0.5097], ["Ga", 0.3333, 0.1667, 0.5097], ["Ga", 0.5, 0.5, 0.5097], ["Ga", 0.6667, 0.8333, 0.5097], ["Ga", 0.5, 0.0, 0.5097], ["Ga", 0.6667, 0.3333, 0.5097], ["Ga", 0.8333, 0.6667, 0.5097], ["Ga", 0.8333, 0.1667, 0.5097], ["N", 0.1667, 0.6667, 0.4955], ["N", 0.3333, 1.0, 0.4955], ["N", 0.1667, 0.1667, 0.4955], ["N", 0.3333, 0.5, 0.4955], ["N", 0.5, 0.8333, 0.4955], ["N", 0.5, 0.3333, 0.4955], ["N", 0.6667, 0.6667, 0.4955], ["N", 0.8333, 1.0, 0.4955], ["N", 0.6667, 0.1667, 0.4955], ["N", 0.8333, 0.5, 0.4955], ["N", 0.0, 0.8333, 0.4955], ["N", 1.0, 0.3333, 0.4955], ["Ga", 0.1667, 0.6667, 0.4518], ["Ga", 0.3333, 1.0, 0.4518], ["Ga", 0.1667, 0.1667, 0.4518], ["Ga", 0.3333, 0.5, 0.4518], ["Ga", 0.5, 0.8333, 0.4518], ["Ga", 0.5, 0.3333, 0.4518], ["Ga", 0.6667, 0.6667, 0.4518], ["Ga", 0.8333, 1.0, 0.4518], ["Ga", 0.6667, 0.1667, 0.4518], ["Ga", 0.8333, 0.5, 0.4518], ["Ga", 0.0, 0.8333, 0.4518], ["Ga", 1.0, 0.3333, 0.4518], ["N", 0.0, 0.5, 0.4376], ["N", 0.1667, 0.8333, 0.4376], ["N", 0.0, 0.0, 0.4376], ["N", 0.1667, 0.3333, 0.4376], ["N", 0.3333, 0.6667, 0.4376], ["N", 0.3333, 0.1667, 0.4376], ["N", 0.5, 0.5, 0.4376], ["N", 0.6667, 0.8333, 0.4376], ["N", 0.5, 0.0, 0.4376], ["N", 0.6667, 0.3333, 0.4376], ["N", 0.8333, 0.6667, 0.4376], ["N", 0.8333, 0.1667, 0.4376], ["Ga", 0.0, 0.5, 0.3939], ["Ga", 0.1667, 0.8333, 0.3939], ["Ga", 0.0, 0.0, 0.3939], ["Ga", 0.1667, 0.3333, 0.3939], ["Ga", 0.3333, 0.6667, 0.3939], ["Ga", 0.3333, 0.1667, 0.3939], ["Ga", 0.5, 0.5, 0.3939], ["Ga", 0.6667, 0.8333, 0.3939], ["Ga", 0.5, 0.0, 0.3939], ["Ga", 0.6667, 0.3333, 0.3939], ["Ga", 0.8333, 0.6667, 0.3939], ["Ga", 0.8333, 0.1667, 0.3939], ["N", 0.1667, 0.6667, 0.3796], ["N", 0.3333, 1.0, 0.3796], ["N", 0.1667, 0.1667, 0.3796], ["N", 0.3333, 0.5, 0.3796], ["N", 0.5, 0.8333, 0.3796], ["N", 0.5, 0.3333, 0.3796], ["N", 0.6667, 0.6667, 0.3796], ["N", 0.8333, 1.0, 0.3796], ["N", 0.6667, 0.1667, 0.3796], ["N", 0.8333, 0.5, 0.3796], ["N", 0.0, 0.8333, 0.3796], ["N", 1.0, 0.3333, 0.3796], ["H", 0.3333, 1.0, 0.3569], ["H", 0.1667, 0.1667, 0.3569], ["H", 0.3333, 0.5, 0.3569], ["H", 0.5, 0.8333, 0.3569], ["H", 0.6667, 0.6667, 0.3569], ["H", 0.6667, 0.1667, 0.3569], ["H", 0.8333, 0.5, 0.3569], ["H", 0.0, 0.8333, 0.3569], ["H", 1.0, 0.3333, 0.3569], ["Ga", 0.9981, 0.4997, 1.0], ["Ga", 0.1678, 0.8308, 0.9989], ["Ga", 0.0035, 0.9991, 0.0004], ["Ga", 0.1591, 0.3258, 0.9973], ["Ga", 0.3323, 0.6652, 0.0003], ["Ga", 0.3306, 0.1636, 0.9989], ["Ga", 0.4981, 0.4986, 0.0068], ["Ga", 0.6663, 0.8339, 0.0007], ["Ga", 0.4983, 0.9961, 0.9994], ["Ga", 0.6639, 0.333, 0.9996], ["Ga", 0.8337, 0.6637, 0.0008], ["Ga", 0.8326, 0.1688, 0.0005], ["N", 0.1648, 0.6646, 0.0143], ["N", 0.3339, 0.9985, 0.0139], ["N", 0.1665, 0.1666, 0.0143], ["N", 0.3276, 0.4937, 0.0133], ["N", 0.5003, 0.8311, 0.015], ["N", 0.497, 0.3308, 0.0143], ["N", 0.6652, 0.6665, 0.0148], ["N", 0.8359, 0.0021, 0.0138], ["N", 0.6635, 0.1648, 0.0141], ["N", 0.8304, 0.4976, 0.0151], ["N", 0.002, 0.8315, 0.0145], ["N", 0.9994, 0.3332, 0.0142], ["Ga", 0.1658, 0.6668, 0.0576], ["Ga", 0.3334, 0.9994, 0.0573], ["Ga", 0.1667, 0.167, 0.0574], ["Ga", 0.3303, 0.4988, 0.0579], ["Ga", 0.5001, 0.8336, 0.0579], ["Ga", 0.4996, 0.331, 0.0583], ["Ga", 0.6681, 0.6683, 0.0587], ["Ga", 0.8345, 0.0011, 0.0576], ["Ga", 0.6659, 0.166, 0.0575], ["Ga", 0.8332, 0.4996, 0.0579], ["Ga", 0.0012, 0.8334, 0.0576], ["Ga", 0.0001, 0.3335, 0.0575], ["N", 0.0, 0.5, 0.0722], ["N", 0.1667, 0.8333, 0.0722], ["N", 0.0, 0.0, 0.0722], ["N", 0.1667, 0.3333, 0.0722], ["N", 0.3333, 0.6667, 0.0722], ["N", 0.3333, 0.1667, 0.0722], ["N", 0.5, 0.5, 0.0722], ["N", 0.6667, 0.8333, 0.0722], ["N", 0.5, 0.0, 0.0722], ["N", 0.6667, 0.3333, 0.0722], ["N", 0.8333, 0.6667, 0.0722], ["N", 0.8333, 0.1667, 0.0722], ["Ga", 0.0, 0.5, 0.1158], ["Ga", 0.1667, 0.8333, 0.1158], ["Ga", 0.0, 0.0, 0.1158], ["Ga", 0.1667, 0.3333, 0.1158], ["Ga", 0.3333, 0.6667, 0.1158], ["Ga", 0.3333, 0.1667, 0.1158], ["Ga", 0.5, 0.5, 0.1158], ["Ga", 0.6667, 0.8333, 0.1158], ["Ga", 0.5, 0.0, 0.1158], ["Ga", 0.6667, 0.3333, 0.1158], ["Ga", 0.8333, 0.6667, 0.1158], ["Ga", 0.8333, 0.1667, 0.1158], ["N", 0.1667, 0.6667, 0.1301], ["N", 0.3333, 1.0, 0.1301], ["N", 0.1667, 0.1667, 0.1301], ["N", 0.3333, 0.5, 0.1301], ["N", 0.5, 0.8333, 0.1301], ["N", 0.5, 0.3333, 0.1301], ["N", 0.6667, 0.6667, 0.1301], ["N", 0.8333, 1.0, 0.1301], ["N", 0.6667, 0.1667, 0.1301], ["N", 0.8333, 0.5, 0.1301], ["N", 0.0, 0.8333, 0.1301], ["N", 1.0, 0.3333, 0.1301], ["Ga", 0.1667, 0.6667, 0.1737], ["Ga", 0.3333, 1.0, 0.1737], ["Ga", 0.1667, 0.1667, 0.1737], ["Ga", 0.3333, 0.5, 0.1737], ["Ga", 0.5, 0.8333, 0.1737], ["Ga", 0.5, 0.3333, 0.1737], ["Ga", 0.6667, 0.6667, 0.1737], ["Ga", 0.8333, 1.0, 0.1737], ["Ga", 0.6667, 0.1667, 0.1737], ["Ga", 0.8333, 0.5, 0.1737], ["Ga", 0.0, 0.8333, 0.1737], ["Ga", 1.0, 0.3333, 0.1737], ["N", 0.0, 0.5, 0.188], ["N", 0.1667, 0.8333, 0.188], ["N", 0.0, 0.0, 0.188], ["N", 0.1667, 0.3333, 0.188], ["N", 0.3333, 0.6667, 0.188], ["N", 0.3333, 0.1667, 0.188], ["N", 0.5, 0.5, 0.188], ["N", 0.6667, 0.8333, 0.188], ["N", 0.5, 0.0, 0.188], ["N", 0.6667, 0.3333, 0.188], ["N", 0.8333, 0.6667, 0.188], ["N", 0.8333, 0.1667, 0.188], ["Ga", 0.0, 0.5, 0.2316], ["Ga", 0.1667, 0.8333, 0.2316], ["Ga", 0.0, 0.0, 0.2316], ["Ga", 0.1667, 0.3333, 0.2316], ["Ga", 0.3333, 0.6667, 0.2316], ["Ga", 0.3333, 0.1667, 0.2316], ["Ga", 0.5, 0.5, 0.2316], ["Ga", 0.6667, 0.8333, 0.2316], ["Ga", 0.5, 0.0, 0.2316], ["Ga", 0.6667, 0.3333, 0.2316], ["Ga", 0.8333, 0.6667, 0.2316], ["Ga", 0.8333, 0.1667, 0.2316], ["N", 0.1667, 0.6667, 0.2459], ["N", 0.3333, 1.0, 0.2459], ["N", 0.1667, 0.1667, 0.2459], ["N", 0.3333, 0.5, 0.2459], ["N", 0.5, 0.8333, 0.2459], ["N", 0.5, 0.3333, 0.2459], ["N", 0.6667, 0.6667, 0.2459], ["N", 0.8333, 1.0, 0.2459], ["N", 0.6667, 0.1667, 0.2459], ["N", 0.8333, 0.5, 0.2459], ["N", 0.0, 0.8333, 0.2459], ["N", 1.0, 0.3333, 0.2459], ["H", 0.3333, 1.0, 0.2686], ["H", 0.1667, 0.1667, 0.2686], ["H", 0.3333, 0.5, 0.2686], ["H", 0.5, 0.8333, 0.2686], ["H", 0.6667, 0.6667, 0.2686], ["H", 0.6667, 0.1667, 0.2686], ["H", 0.8333, 0.5, 0.2686], ["H", 0.0, 0.8333, 0.2686], ["H", 1.0, 0.3333, 0.2686], ["In", 0.6447, 0.8599, 0.742], ["In", 0.7806, 0.2403, 0.8662], ["O", 0.4929, 0.2704, 0.7528], ["O", 0.9124, 0.3162, 0.6964], ["Hf", 0.0372, 0.2167, 0.9198], ["O", 0.2549, 0.8532, 0.73], ["O", 0.9287, 0.3828, 0.8357], ["O", 0.8494, 0.9847, 0.7947], ["Hf", 0.6682, 0.9954, 0.9331], ["Hf", 0.1277, 0.4769, 0.6877], ["Hf", 0.4709, 0.1228, 0.8824], ["O", 0.329, 0.3625, 0.8299], ["O", 0.2598, 0.0655, 0.7696], ["Hf", 0.6886, 0.7953, 0.8104], ["Hf", 0.3516, 0.2488, 0.7927], ["O", 0.3166, 0.8746, 0.7889], ["O", 0.7131, 0.7336, 0.769], ["O", 0.6516, 0.1383, 0.9051], ["In", 0.3499, 0.8286, 0.69], ["O", 0.9879, 0.6031, 0.869], ["O", 0.8161, 0.0707, 0.7315], ["O", 0.4868, 0.539, 0.8736], ["O", 0.9979, 0.8529, 0.7713], ["O", 0.3585, 0.4189, 0.7759], ["Hf", 0.8584, 0.4734, 0.702], ["O", 0.1662, 0.3556, 0.8873], ["O", 0.0017, 0.8415, 0.908], ["O", 0.6427, 0.3163, 0.8695], ["O", 0.852, 0.7045, 0.6667], ["O", 0.5245, 0.8352, 0.9075], ["O", 0.9683, 0.4804, 0.9599], ["O", 0.3307, 0.9782, 0.9097], ["Hf", 0.9345, 0.2808, 0.742], ["O", 0.1715, 0.8457, 0.6685], ["O", 0.2274, 0.6562, 0.9017], ["O", 0.8297, 0.8144, 0.7182], ["O", 0.4724, 0.1272, 0.7075], ["O", 0.1211, 0.2942, 0.9575], ["O", 0.7707, 0.821, 0.8522], ["Hf", 0.1795, 0.6772, 0.7556], ["O", 0.2909, 0.6443, 0.6638], ["In", 0.9719, 0.0187, 0.755], ["Hf", 0.8385, 0.6737, 0.7536], ["Hf", 0.8931, 0.7377, 0.8717], ["O", 0.8521, 0.0255, 0.9152], ["O", 0.5635, 0.5853, 0.8165], ["O", 0.3131, 0.1488, 0.959], ["Hf", 0.5061, 0.9504, 0.814], ["O", 0.8204, 0.6733, 0.9611], ["O", 0.503, 0.9919, 0.665], ["O", 0.3402, 0.2069, 0.6677], ["Hf", 0.1514, 0.9044, 0.802], ["O", 0.0141, 0.4975, 0.7357], ["O", 0.5597, 0.0954, 0.7798], ["Hf", 0.3415, 0.5003, 0.738], ["O", 0.2897, 0.5981, 0.7742], ["O", 0.3325, 0.6678, 0.9606], ["O", 0.7101, 0.0873, 0.8309], ["O", 0.7786, 0.1031, 0.663], ["Hf", 0.9067, 0.1784, 0.8104], ["O", 0.2665, 0.6223, 0.7181], ["Hf", 0.8139, 0.343, 0.9383], ["Hf", 0.8432, 0.825, 0.9367], ["O", 0.9333, 0.334, 0.9014], ["O", 0.0108, 0.1747, 0.8447], ["O", 0.6955, 0.8558, 0.9599], ["O", 0.8434, 0.2866, 0.7812], ["O", 0.0393, 0.0219, 0.6651], ["O", 0.6372, 0.796, 0.6652], ["O", 0.4284, 0.0073, 0.8473], ["Hf", 0.5871, 0.7364, 0.878], ["O", 0.3908, 0.243, 0.8726], ["O", 0.6975, 0.5107, 0.7177], ["O", 0.5607, 0.8407, 0.7846], ["O", 0.5282, 0.6511, 0.7228], ["O", 0.5374, 0.3076, 0.8106], ["O", 0.7931, 0.5178, 0.7839], ["Hf", 0.1844, 0.0007, 0.9331], ["O", 0.1905, 0.8382, 0.9575], ["O", 0.6806, 0.3228, 0.6715], ["O", 0.138, 0.3437, 0.7206], ["O", 0.8126, 0.1796, 0.9583], ["Hf", 0.1102, 0.5065, 0.8757], ["O", 0.5343, 0.9444, 0.7213], ["Hf", 0.928, 0.5635, 0.8247], ["O", 0.9711, 0.6833, 0.7192], ["Hf", 0.6674, 0.6722, 0.6895], ["O", 0.1405, 0.1215, 0.9029], ["O", 0.065, 0.6684, 0.7911], ["O", 0.9976, 0.5335, 0.6665], ["Hf", 0.6703, 0.3099, 0.7748], ["O", 0.1581, 0.34, 0.6633], ["Hf", 0.5506, 0.4259, 0.8491], ["Hf", 0.0194, 0.8564, 0.6924], ["O", 0.1035, 0.0392, 0.7191], ["O", 0.0089, 0.7953, 0.8338], ["Hf", 0.3289, 0.7964, 0.9325], ["O", 0.734, 0.2924, 0.7307], ["O", 0.6573, 0.3327, 0.9591], ["O", 0.7293, 0.707, 0.9019], ["O", 0.221, 0.5526, 0.8388], ["Hf", 0.1958, 0.2168, 0.8612], ["Hf", 0.1817, 0.2041, 0.6907], ["Hf", 0.4079, 0.0384, 0.7481], ["O", 0.0147, 0.9815, 0.9593], ["Hf", 0.6711, 0.1226, 0.6941], ["O", 0.5126, 0.7777, 0.8372], ["Hf", 0.3656, 0.5545, 0.8133], ["Hf", 0.5172, 0.3229, 0.7008], ["O", 0.2088, 0.0914, 0.8233], ["O", 0.5477, 0.49, 0.6672], ["O", 0.3604, 0.3505, 0.714], ["O", 0.5048, 0.9683, 0.9587], ["O", 0.7615, 0.5639, 0.8449], ["O", 0.0388, 0.2221, 0.7731]]}, "definitions": "The barrier for holes is the channel's valence edge less the insulator's, and that for electrons is the insulator's conduction edge less the channel's. By our own rule, the glass's valence edge passes over one filled level for every 20 anions, which in oxides usually puts it 0.2 to 0.7 eV under the highest, and with nitrogen can put it further. Its conduction edge passes over up to as many empty levels that are spread over fewer than ten atoms.", "run_times": ["r²SCAN and HSE06 on the channel's crystal (4 atoms): 11 s on 16 vCPUs (Intel Xeon).", "melt, quench and vibrations of the glass with PET-MAD, 6 runs (106 atoms): 1,585 to 1,782 s each on 4 vCPUs (AMD EPYC, Intel Xeon).", "r²SCAN relaxation of the glass in the DFT code, 6 runs (106 atoms): 212 to 595 s each on 16 vCPUs (AMD EPYC).", "levels of the glass in the DFT code, once with HSE06 and twice with dielectric-dependent PBE0, 6 runs (106 atoms): 540 to 1,050 s each on 16 vCPUs (AMD EPYC).", "melt and quench of the insulator on the channel with PET-MAD, 10 runs (283 atoms): 709 to 3,453 s each on 16 vCPUs (AMD EPYC, Intel Xeon).", "r²SCAN relaxation of the stack in the DFT code, 10 runs (373 atoms): 553 to 808 s each on 16 vCPUs (AMD EPYC, Intel Xeon)."]}